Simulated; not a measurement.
{"formula": "Hf2MoB2", "space_group": "Immm", "property": "electric field gradients and quadrupole couplings", "method": {"name": "r²SCAN", "program": "dft", "known_error": "In our tests on 74 crystals, 83 quadrupole couplings of various elements lay typically 10% from the measured ones, and within 25% four times in five, though small ones can be far off."}, "notes": ["The gradients are for atoms at rest. Vzz is the tensor's principal value of largest size. A coupling is the size of eQVzz/h, for the isotope's tabulated quadrupole moment Q (Stone, IAEA, INDC(NDS)-0833, 2021).", "Spin–orbit coupling is left out, which can move the gradients at and beside Hf. In our tests it moved some heavy elements' by next to nothing, and Bi's in Bi₂Se₃ by over half."], "caution": "Some of these results are doubtful; see the notes after them.", "structure": {"cell": {"a": 3.345, "b": 5.169, "c": 7.727}, "sites": [["Hf", "4i", 0, 0, 0.2851], ["Mo", "2b", 0, 0.5, 0.5], ["B", "4g", 0, 0.3244, 0]], "relaxed_in": "r²SCAN", "starting_structure": "a calculated one from the Alexandria database"}, "values": {"sites": {"Hf": {"Vzz_1e21_V_per_m2": -7.11, "asymmetry": 0.06, "isotope": "177Hf", "quadrupole_coupling_size_MHz": 579, "highest_NQR_line_MHz": 124}, "Mo": {"Vzz_1e21_V_per_m2": -14.9, "asymmetry": 0.87, "isotope": "95Mo", "quadrupole_coupling_size_MHz": 7.91, "highest_NQR_line_MHz": 2.14}, "B": {"Vzz_1e21_V_per_m2": 0.36, "asymmetry": 0.6, "Vzz_axis": "along c", "isotope": "11B", "quadrupole_coupling_size_MHz": 0.348, "highest_NQR_line_MHz": 0.184}}}, "ground_state": {"method": "r²SCAN", "program": "dft", "energy_above_hull_meV_per_atom": 72, "magnetic_order": "none"}, "notes_on_the_results": {"notes": ["By Löwdin's projections, B's p orbital along the axis of Vzz holds 0.90 electrons, and the two across it 0.89 each on average. These counts move charge from anions to cations, so they compare only between sites with like neighbours, and to about 0.03 electron. In our tests an imbalance of under 0.2 electron followed the gradient poorly.", "At Hf and Mo, a coarser mesh of k-points may change the gradient by up to a quarter, or by 0.04 × 10²¹ V/m² where it is small.", "Where the asymmetry is near 1, Vzz's sign and axis say little.", "The remaining notes are on the crystal's structure and ground state.", "Another structure of this formula, one built by analogy with a form of Hf₂MoSi₂, in space group P4/mbm, lies 44 meV per atom below the crystal."]}, "run_times": {"this_property": ["r²SCAN single point with electric field gradients (5 atoms, 6,144 k-points): 29 s on 16 vCPUs (Intel Xeon).", "r²SCAN single point with electric field gradients (5 atoms, 2,880 k-points): 30 s on 4 vCPUs (Intel Xeon).", "r²SCAN single point (5 atoms, 1,536 k-points): 24 s on 4 vCPUs (Intel Xeon).", "Together these used 11 vCPU-minutes."]}}